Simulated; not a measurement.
{"material": "AlN with In on 16.7% of the cation sites, with the dopants in quasi-random arrangement 3, stress-free", "series": ["AlN with 8 In on cation sites, in a cell of 48 formula units, stress-free: the dopants' arrangement changes", "AlN with 8 X on cation sites, in a cell of 48 formula units, with the dopants in quasi-random arrangement 3, stress-free: the element X changes", "AlN with n In on cation sites, in a cell of 48 formula units, with the dopants in quasi-random arrangement 3, stress-free: the number n changes"], "method": "Plane-wave PAW DFT in our DFT code, with static nuclei, in a neutral periodic cell of 48 formula units, Al40In8N48. Structures were searched with the learned potential PET-MAD, which also proposed the steps, and relaxed on r²SCAN+rVV10's forces at the k-point (¼, ¼, ¼). Values in r²SCAN, PBEsol and LDA are each relaxed again in that functional, on its own lattice, and HSE06's are single points on the r²SCAN+rVV10 structures. Energies, gaps and charges are taken on four k-points that include Γ, after a search for lower electronic states, which also tries spin in the main method, and in the others if the gap is narrow. A gap is between the last filled and the first empty level there, a defect's included. The smooth cutoff is centred at 570 eV, or 510 eV in HSE06. The cell's size and c/a are free, and it keeps its hexagonal shape. The cations are in one fixed quasi-random arrangement. Coordinations are Hoppe's effective ones, with their weighted bond lengths. The dopants' and vacancies' sites aren't searched again in the reversed state, so it can differ in energy. Uniform reversal is a climbing elastic band on which the columns of atoms along c are held in step. The atoms are otherwise free. A barrier is its top over the starting state. That top wasn't tested for a second unstable direction, so a lower way may lie beside it. The polarisation is half the charge that a reversal moves along c, by Berry phases. Those phases, and the images' and the reversed state's energies, are at (¼, ¼, ¼). The steepest slope is the field along c at which the band's own path would run downhill throughout. Nothing is relaxed in a field, so it only estimates the intrinsic coercive field. Real films switch by nuclei and moving walls, at lower fields. The free path holds no atoms, and its barrier depends on the cell's size. It was searched with PET-MAD, on which its way between the saddles rests. The other methods have only the saddle that is highest in the main one.", "known_errors": ["The checks against measurements give mean differences, for r²SCAN+rVV10 unless another method is named. Our marks were set beforehand. A value's is in brackets, and changes between compositions or stresses have to be within 50% of their size, with 80% going the right way.", "The polarisation, against the remanent one of AlScN, AlBN, AlYN, AlGdN, GaScN and ZnMgO films: 7% off on 15 values (mark 10%); the changes are 37% off; 6 of 6 go the right way. This met our marks.", "The steepest slope of a uniform reversal's energy against its polarisation, in stress-free cells, against alloy films' coercive fields: 4.0 times as large on 9 values (mark 50%). This missed our marks. In clamped AlScN it's 6 times. Films switch by nuclei and moving walls.", "That slope's relative changes, against those of coercive fields: the changes are 39% off; 12 of 14 go the right way. This met our marks.", "Barriers have no measured values. Other dopants weren't checked, nor the effects of vacancies.", "VASP's r²SCAN+rVV10 differs by 1% on 6 barriers (of 228 meV per formula unit on average).", "In undoped crystals, on 24 barriers (of 409 meV per formula unit on average), the differences from the RPA are 3% for r²SCAN+rVV10, 4% for r²SCAN, 8% for PBEsol, 4% for LDA and 2% for HSE06.", "The free path is searched twice, the second time harder, and the lower sound one is kept. ", "Our DFT code warns that the Berry phases' mesh is coarse, but 2×2×4 k-points changed 7 polarisations by 0.2% at most.", "Another quasi-random arrangement of the dopants changed 12 uniform barriers by 4% on average, and 19 meV per formula unit at most."], "starting_state": {"r²SCAN+rVV10": {"a_A": 3.173, "c_A": 5.1, "c_over_a": 1.607, "mean_u": 0.3806, "least_and_most_buckling_of_a_column_A": [0.4, 0.7], "volume_per_cation_site_A3": 22.24, "by_element": {"Al": {"coordination": 4.0, "bond_A": 1.901, "bader_charge_e": 2.5}, "In": {"coordination": 4.0, "bond_A": 2.11, "bader_charge_e": 1.55}, "N": {"coordination": 3.8, "bond_A": 1.918, "bader_charge_e": -2.34}}}, "gap_eV": {"r²SCAN+rVV10": 3.41, "HSE06": 4.2}}, "uniform_reversal": {"by the layered hexagonal structure": {"motion": "Each buckled layer flattens, and buckles the other way.", "barrier_meV_per_formula_unit": {"r²SCAN+rVV10": 301.8, "r²SCAN": 311.1, "PBEsol": 270.1, "LDA": 273.6, "HSE06": 302.4}, "polarisation_uC_per_cm2": {"r²SCAN+rVV10": 130.2, "r²SCAN": 129.9, "PBEsol": 129.6, "LDA": 131.8}, "steepest_slope_as_a_field_there_and_back_MV_per_cm": {"r²SCAN+rVV10": [35.2, 35.2], "r²SCAN": [35.8, 35.9], "PBEsol": [31.4, 31.5], "LDA": [32.3, 32.4]}, "reversed_state's_energy_meV_per_formula_unit": {"r²SCAN+rVV10": -0.3, "r²SCAN": -0.2, "PBEsol": -0.2, "LDA": -0.2}, "r²SCAN+rVV10": {"anions'_mean_travel_against_the_cations_A": 1.218, "effective_charge_of_an_anion_over_that_travel_e": -2.97, "images": {"charge_switched_uC_per_cm2": [0.0, 7.8, 18.4, 33.7, 56.1, 87.8, 130.1, 172.3, 203.9, 226.6, 241.9, 252.6, 260.4], "energy_meV_per_formula_unit": [0.0, 19.9, 70.1, 141.8, 222.4, 283.7, 302.1, 284.3, 223.6, 142.5, 70.5, 19.8, -0.3], "largest_force_left_eV_per_A": 0.03}}, "top": {"r²SCAN+rVV10": {"a_A": 3.357, "c_A": 4.328, "c_over_a": 1.289, "mean_u": 0.4999, "least_and_most_buckling_of_a_column_A": [0.0, 0.0], "volume_per_cation_site_A3": 21.11, "by_element": {"Al": {"coordination": 4.4, "bond_A": 1.95, "bader_charge_e": 2.52}, "In": {"coordination": 4.7, "bond_A": 2.142, "bader_charge_e": 1.66}, "N": {"coordination": 4.3, "bond_A": 1.971, "bader_charge_e": -2.37}}}, "gap_eV": {"r²SCAN+rVV10": 2.71, "HSE06": 3.47}}}}, "lowest_free_path_found": {"search": "PET-MAD relaxed 10 paths, towards 1 reversed state. The one that was kept, by its r²SCAN+rVV10 top, began as the route by the layered hexagonal structure, taken by single columns. It has 22 high summits in PET-MAD, of which r²SCAN+rVV10 refined 1.", "barrier_meV_per_formula_unit": {"r²SCAN+rVV10": 91.3, "r²SCAN": 86.9, "PBEsol": 89.0, "LDA": 93.2, "HSE06": 86.9}, "r²SCAN+rVV10": {"barrier_eV_per_cell": 4.38, "barrier_over_the_lowest_uniform_one": 0.3, "columns_at_the_top": {"under a fifth of the way": 14, "on their way": 1, "over four fifths of the way": 9}}, "top": {"r²SCAN+rVV10": {"a_A": 3.183, "c_A": 5.176, "c_over_a": 1.626, "mean_u": 0.472, "least_and_most_buckling_of_a_column_A": [-0.73, 0.7], "volume_per_cation_site_A3": 22.71, "by_element": {"Al": {"coordination": 3.9, "bond_A": 1.895, "bader_charge_e": 2.5}, "In": {"coordination": 4.0, "bond_A": 2.112, "bader_charge_e": 1.56}, "N": {"coordination": 3.7, "bond_A": 1.913, "bader_charge_e": -2.34}}}, "gap_eV": {"r²SCAN+rVV10": 3.04, "HSE06": 3.8}}}, "changes": {"from": "AlN with In on 16.7% of the cation sites, stress-free", "the barrier to uniform reversal by the layered hexagonal structure, in meV per formula unit": {"r²SCAN+rVV10": -10.5, "r²SCAN": -10.7, "PBEsol": -9.2, "LDA": -9.5, "HSE06": -10.2, "methods_agree_on_the_sign": "yes"}, "the barrier on the lowest free path found, in meV per formula unit": {"r²SCAN+rVV10": -2.3, "r²SCAN": -3.0, "PBEsol": -1.7, "LDA": -1.8, "HSE06": -3.4, "methods_agree_on_the_sign": "too close to tell"}, "the polarisation that reverses by the layered hexagonal structure, in μC/cm²": {"r²SCAN+rVV10": -0.2, "r²SCAN": -0.2, "PBEsol": -0.3, "LDA": -0.3, "methods_agree_on_the_sign": "too close to tell"}}, "r²SCAN+rVV10_structure_at_the_top_by_the_layered_hexagonal_structure": {"cell_A": [[10.07, 0.0, 0.0], [0.0, 11.628, 0.0], [0.0, 0.0, 8.656]], "fractional_positions": {"Al": "0.0004 0.0005 0.9615; 0.1627 0.2495 0.9648; 0.0026 0.1654 0.2203; 0.1642 0.4108 0.2195; 0.9952 0.0008 0.4798; 0.1624 0.2521 0.4749; 0.0012 0.1656 0.7200; 0.1630 0.4129 0.7205; 0.0032 0.5005 0.9611; 0.1590 0.7483 0.9589; 0.9977 0.6647 0.2204; 0.0020 0.5004 0.4791; 0.1571 0.7461 0.4819; 0.9983 0.6648 0.7205; 0.1643 0.9171 0.7234; 0.3317 0.0080 0.9631; 0.4981 0.2574 0.9602; 0.3322 0.1775 0.2130; 0.4969 0.4183 0.2195; 0.4995 0.2570 0.4790; 0.3318 0.1738 0.7254; 0.4992 0.4182 0.7201; 0.3273 0.4908 0.9604; 0.5044 0.9208 0.2204; 0.3276 0.4902 0.4797; 0.3246 0.6599 0.7204; 0.5006 0.9209 0.7203; 0.8397 0.2532 0.9591; 0.6740 0.0008 0.4771; 0.8389 0.2503 0.4810; 0.6680 0.1714 0.7169; 0.8352 0.4171 0.7198; 0.6669 0.4976 0.9595; 0.8404 0.7457 0.9654; 0.6748 0.6660 0.2206; 0.8375 0.9101 0.2271; 0.6673 0.4972 0.4805; 0.8383 0.7472 0.4758; 0.6737 0.6637 0.7200; 0.8371 0.9130 0.7154", "In": "0.1660 0.9217 0.2181; 0.3298 0.0096 0.4729; 0.4989 0.7447 0.9679; 0.3280 0.6574 0.2203; 0.5009 0.7446 0.4726; 0.6762 0.0029 0.9677; 0.6656 0.1679 0.2225; 0.8336 0.4227 0.2201", "N": "0.9846 0.0076 0.2217; 0.1629 0.2477 0.2172; 0.0024 0.1651 0.4767; 0.1607 0.4134 0.4744; 0.9977 0.0011 0.7198; 0.1638 0.2494 0.7224; 0.0000 0.1648 0.9637; 0.1623 0.4123 0.9655; 0.0162 0.5068 0.2200; 0.1517 0.7461 0.2184; 0.9980 0.6631 0.4773; 0.1521 0.9096 0.4858; 0.0020 0.5000 0.7202; 0.1620 0.7500 0.7226; 0.9992 0.6632 0.9634; 0.1665 0.9179 0.9561; 0.3492 0.0140 0.2062; 0.4894 0.2602 0.2182; 0.3317 0.1889 0.4724; 0.5008 0.4201 0.4776; 0.3315 0.0064 0.7300; 0.4989 0.2528 0.7205; 0.3320 0.1748 0.9656; 0.4985 0.4207 0.9619; 0.3296 0.4794 0.2211; 0.5132 0.7562 0.2201; 0.3133 0.6543 0.4860; 0.5111 0.9253 0.4777; 0.3294 0.4923 0.7189; 0.5005 0.7467 0.7202; 0.3133 0.6533 0.9546; 0.4896 0.9255 0.9630; 0.6727 0.9859 0.2341; 0.8488 0.2466 0.2219; 0.6676 0.1714 0.4847; 0.8349 0.4165 0.4846; 0.6728 0.0010 0.7104; 0.8383 0.2507 0.7178; 0.6684 0.1862 0.9543; 0.8363 0.4178 0.9553; 0.6497 0.5068 0.2188; 0.8371 0.7469 0.2231; 0.6851 0.6566 0.4736; 0.8365 0.9128 0.4748; 0.6662 0.4985 0.7211; 0.8352 0.7491 0.7181; 0.6853 0.6581 0.9668; 0.8512 0.9055 0.9679"}}, "run_times": ["one route's r²SCAN+rVV10 relaxations and elastic bands in our DFT code, with starts and steps from PET-MAD (96 atoms): 444 s on 8 vCPUs (AMD EPYC).", "a search for paths with PET-MAD, and its r²SCAN+rVV10 saddles in our DFT code, 2 runs (96 atoms): 2,260 to 4,700 s each on 16 vCPUs (AMD EPYC, Intel Xeon).", "r²SCAN+rVV10 single points in our DFT code, with a search for lower electronic states and Bader charges (96 atoms): 568 s on 8 vCPUs (Intel Xeon).", "the phases, bands and saddle relaxed again in r²SCAN, in our DFT code, with steps from PET-MAD (96 atoms): 721 s on 8 vCPUs (Intel Xeon).", "r²SCAN single points in our DFT code, with a search for lower electronic states (96 atoms): 136 s on 8 vCPUs (Intel Xeon).", "the phases, bands and saddle relaxed again in PBEsol, in our DFT code, with steps from PET-MAD (96 atoms): 644 s on 8 vCPUs (Intel Xeon).", "PBEsol single points in our DFT code, with a search for lower electronic states (96 atoms): 163 s on 8 vCPUs (Intel Xeon).", "the phases, bands and saddle relaxed again in LDA, in our DFT code, with steps from PET-MAD (96 atoms): 361 s on 8 vCPUs (Intel Xeon).", "LDA single points in our DFT code, with a search for lower electronic states (96 atoms): 76 s on 8 vCPUs (Intel Xeon).", "HSE06 single points in our DFT code, with a search for lower electronic states (96 atoms): 1,296 s on 16 vCPUs (Intel Xeon).", "r²SCAN+rVV10 single points in our DFT code, with a search for lower electronic states and Berry phases (96 atoms): 430 s on 8 vCPUs (Intel Xeon).", "r²SCAN single points in our DFT code, with a search for lower electronic states and Berry phases (96 atoms): 104 s on 8 vCPUs (AMD EPYC).", "PBEsol single points in our DFT code, with a search for lower electronic states and Berry phases (96 atoms): 147 s on 8 vCPUs (Intel Xeon).", "LDA single points in our DFT code, with a search for lower electronic states and Berry phases (96 atoms): 175 s on 8 vCPUs (Intel Xeon)."]}